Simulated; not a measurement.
{"formula": "PrAs", "space_group": "P4/mmm", "property": "orbital make-up of the electronic states", "method": {"name": "r²SCAN+rVV10, with Löwdin's projections of the states", "program": "our DFT code", "known_error": "In our tests on 61 crystals, our DFT code and VASP agreed within 0.05 eV on a centre and 1 point on a share nine times in ten, but another choice of orbitals often changes a share by 10 to 60% of itself, and typically moves a centre by 0.1 eV, or by 0.3 for an early metal's d and 0.7 for a metal's p."}, "notes": ["Our DFT code projects the states on free atoms' orbitals, made orthogonal by Löwdin's method, and our own script averages over energy, so counts and shares are approximate.", "A shell's centre is the mean energy of the middle 80% of its filled states, over all its element's atoms, and its marks are the means around their 10% and 90% points. Its count includes its share of the bonds, so a formally empty shell has one too.", "Energies are from the Fermi level, and states are counted down to −17 eV. A shell may have gaps between its marks, so its centre is a mean and needn't be a level. Weight in a distant band can pull a mark far out, and the centre too.", "Densities of states are of both spins, and are converged to about 5%, except beside narrow peaks and in dips. Those at the Fermi level are averaged over about 0.1 eV, so beside a steep edge they take in its tail.", "The rest of the states lies in shells that aren't named, such as most elements' outer s, or in no orbital, as between the atoms. Most metals' empty p shells aren't projected on, so their neighbours' counts and shares take in part of that weight.", "The d shell of Pr is wide enough to take in part of the neighbours' states, so its weight in the filled states and at the Fermi level can be too high.", "The remaining notes are on the crystal's structure and ground state.", "A real form can lie above another if it is made at high pressure or temperature. DFT can also misrank two forms, as r²SCAN puts rutile above anatase, and hcp Co above bcc.", "Pr is calculated as trivalent, with its 4f electrons held in the core, so their moment and levels are left out. Its PAW file is pslibrary's, regenerated with an added f projector that was set by agreement with VASP."], "structure": {"cell": {"a": 3.871, "c": 3.299}, "sites": [["Pr", "1a", 0, 0, 0], ["As", "1d", 0.5, 0.5, 0.5]], "relaxed_in": "r²SCAN+rVV10", "starting_structure": "a calculated one from the Materials Project"}, "values": {"filled_shells": {"Pr 5d": {"electrons_per_atom": 2.1, "centre_eV": null, "lower_mark_eV": null, "upper_mark_eV": -0.3}, "As 4s": {"electrons_per_atom": 1.6, "centre_eV": -10.59, "lower_mark_eV": -11.2, "upper_mark_eV": -8.3}, "As 4p": {"electrons_per_atom": 3.7, "centre_eV": -2.59, "lower_mark_eV": -4.1, "upper_mark_eV": -0.9}}, "states_at_the_fermi_level_per_eV_per_atom": 0.27, "mean_states_per_eV_per_atom_in_ranges_from_the_fermi_level": {"−1.5 to 0 eV": 0.55, "−0.3 to 0 eV": 0.44, "0 to 0.3 eV": 0.21, "0 to 1.5 eV": 0.58}, "shares_at_the_fermi_level_percent": {"Pr 5d": 69, "As 4p": 25, "As 4s": 1, "the rest": 5}, "states_at_the_fermi_level_per_eV_per_atom_of_its_element": {"Pr 5d": 0.37, "As 4s": 0.007, "As 4p": 0.13}}, "ground_state": {"method": "r²SCAN+rVV10", "program": "our DFT code", "energy_above_hull_meV_per_atom": 484, "magnetic_order_without_4f_moments": "none"}, "notes_on_the_results": {"notes": ["Part of Pr 5d lies far down, among the s bands, which pull its lower mark down to −8.2 eV, and can pull its centre too, which comes out at −2.56 eV, so neither is given as a value.", "Within 1.5 eV of the Fermi level the density of states, per eV and atom and averaged over about 0.1 eV, is highest (0.85) at −1.25 eV. Within 1.5 eV of the Fermi level it is lowest (0.19) at +0.15 eV.", "The remaining notes are on the crystal's structure and ground state.", "The crystal lies 484 meV per atom above another structure of this formula, a measured one (COD 9008698) in space group Fm-3m."]}, "run_times": {"this_property": ["Our DFT code, r²SCAN+rVV10 single point with density of states (2 atoms, 891 k-points, 5,780-point k-mesh for the density of states): 14 s on 4 vCPUs (Intel Xeon)."]}}